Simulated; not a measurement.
{"formula": "Ba2FeTeO6", "space_group": "C2/m", "property": "electronic permittivity and Born charges", "method": {"name": "HSE06 perturbation theory, with the ions held, on the structure from r²SCAN+U (U = 2.5 eV on Fe), in its magnetic order and averaged over that order's domains", "program": "dft", "known_error": "In our tests of HSE06 on 15 magnetic insulators, beside four in which it gave no value or didn't finish, the electronic permittivity was typically 6% from the measured one, and no crystal's mean error was much over 10%, except in two compounds of Eu, whose values were 20 and 51% too high."}, "notes": ["The indices and the reflectance, at normal incidence, hold well below the gap and above the vibrations, and the polarisability is by Clausius and Mossotti's relation. A single permittivity is a mean over directions, and the single index and the reflectance follow from the mean electronic permittivity. The principal indices are listed lowest first, and the birefringence is their spread.", "Tensors have x along a and y in the plane of a and b, and a Born tensor is that of the atom at its site's listed position, with a row for each direction of the field. An element's sites are numbered in the structure's order.", "The values leave out spin–orbit coupling.", "The remaining notes are on the crystal's structure and ground state.", "In our tests on oxides, the gap in r²SCAN with a U missed measured ones by 0.5 eV on average, and was about as often too wide as too narrow.", "r²SCAN+U can choose the wrong magnetic order, or give one to a crystal that really has none.", "With a U, an order of the d orbitals can distort a crystal far more than it really does."], "caution": "Some of these results are doubtful; see the notes after them.", "values": {"electronic_permittivity": 3.93, "refractive_index": 1.98, "principal_refractive_indices": [1.968, 1.987, 1.993], "birefringence": 0.025, "reflectance_below_the_gap": 0.109, "electronic_polarisability_Å3_per_formula_unit": 16.9, "electronic_permittivity_tensor": [[3.87, 0, 0.01], [0, 3.95, 0], [0.01, 0, 3.97]], "born_charges_e": [{"site": "Ba1", "mean": 2.77, "tensor": [[2.83, 0, -0.08], [0, 2.79, 0], [-0.09, 0, 2.7]]}, {"site": "Ba2", "mean": 2.82, "tensor": [[2.92, 0, -0.05], [0, 2.76, 0], [-0.05, 0, 2.78]]}, {"site": "Fe", "mean": 2.6, "tensor": [[2.26, 0, -0.2], [0, 2.98, 0], [-0.06, 0, 2.56]]}, {"site": "Te1", "mean": 5.51, "tensor": [[5.23, 0, -0.12], [0, 6.05, 0], [-0.24, 0, 5.25]]}, {"site": "Te2", "mean": 4.97, "tensor": [[4.44, 0, 0.13], [0, 4.86, 0], [0.02, 0, 5.6]]}, {"site": "O1", "mean": -2.18, "tensor": [[-2.5, 0, -0.49], [0, -1.92, 0], [-0.48, 0, -2.12]]}, {"site": "O2", "mean": -2.19, "tensor": [[-2.31, 0, 0.36], [0, -1.87, 0], [0.18, 0, -2.38]]}, {"site": "O3", "mean": -2.41, "tensor": [[-2.13, -0.46, 0.37], [-0.64, -3.01, 0.86], [0.39, 0.55, -2.09]]}, {"site": "O4", "mean": -2.12, "tensor": [[-1.88, 0.18, -0.15], [0.11, -2.08, 0.37], [-0.08, 0.13, -2.39]]}]}, "structure": {"cell": {"a": 10.162, "b": 5.891, "c": 10.12, "beta": 108.84}, "sites": [["Ba", "4i", 0.1277, 0, 0.386], ["Ba", "4i", 0.2867, 0, 0.8457], ["Fe", "4i", 0.4003, 0, 0.2103], ["Te", "2a", 0, 0, 0], ["Te", "2d", 0, 0.5, 0.5], ["O", "4i", 0.1833, 0, 0.1348], ["O", "4i", 0.3867, 0, 0.6218], ["O", "8j", 0.0557, 0.2316, 0.893], ["O", "8j", 0.1158, 0.2713, 0.6197]], "relaxed_in": "r²SCAN+U (U = 2.5 eV on Fe)", "starting_structure": "a calculated one from the Alexandria database"}, "ground_state": {"method": "r²SCAN+U", "program": "dft", "energy_above_hull_meV_per_atom": 37, "magnetic_order": "antiferromagnetic"}, "notes_on_the_results": {"notes": ["The field's k-mesh was a little too coarse. So HSE06's response is corrected by half of the change that PBEsol+U shows from that mesh to a converged one, since HSE06's electronic permittivity changed by about that share in our tests. Uncorrected, the mean electronic permittivity is 3.92.", "The structure's stability wasn't tested in HSE06. In r²SCAN+U a vibration at Γ is imaginary, at 90i cm⁻¹.", "The remaining notes are on the crystal's structure and ground state.", "The crystal's relaxation began in space group R-3m with 20 atoms in the primitive cell, and didn't keep that symmetry."]}, "run_times": {"this_property": ["HSE06 single point (40 atoms, 12 k-points, spin-polarised): 20 min on 16 vCPUs (AMD EPYC).", "HSE06 DFPT permittivity and Born charges with their ground state (40 atoms, 12 k-points, spin-polarised): 91 min on 32 vCPUs (AMD EPYC).", "PBEsol+U single point, 3 runs (40 atoms, spin-polarised): from 17 s (16 k-points) to 41 s (84 k-points) on 16 vCPUs, summing to 80 s.", "PBEsol+U search for the lowest filling of the orbitals (40 atoms, 6 k-points, spin-polarised, light settings): 2.0 min on 4 vCPUs (AMD EPYC).", "PBEsol+U single point with band energies, 2 runs (40 atoms, 84 k-points, spin-polarised): 46 s (bands at 14 k-points) and 1.8 min (bands at 75 k-points) on 16 vCPUs (Intel Xeon).", "PBEsol+U DFPT permittivity and Born charges with their ground state (40 atoms, 12 k-points, spin-polarised): 18 min on 16 vCPUs (Intel Xeon).", "PBEsol+U DFPT permittivity and Born charges with their ground state (40 atoms, 36 k-points, 96-point k-mesh for the field's response in a reduced basis, spin-polarised): 19 min on 32 vCPUs (Intel Xeon).", "Together these used 70 vCPU-hours."]}}